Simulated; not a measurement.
{"formula": "Nb13Au3", "space_group": "Amm2", "property": "electric field gradients and quadrupole couplings", "method": {"name": "r²SCAN", "program": "dft", "known_error": "These runs use's own PAW data, which differ from the ground state's."}, "notes": ["The gradients are for atoms at rest. Vzz is the tensor's principal value of largest size. A coupling is the size of eQVzz/h, for the isotope's tabulated quadrupole moment Q (Stone, IAEA, INDC(NDS)-0833, 2021). A site's number counts its element's sites in the structure's order.", "Spin–orbit coupling is left out, which can move the gradients at and beside Au. In our tests it moved some heavy elements' by next to nothing, and Bi's in Bi₂Se₃ by over half."], "caution": "Some of these results are doubtful; see the notes after them.", "values": {"sites": {"Nb1": {"Vzz_1e21_V_per_m2": 2.59, "asymmetry": 0.05, "isotope": "93Nb", "quadrupole_coupling_size_MHz": 20.1, "highest_NQR_line_MHz": 3.34}, "Nb2": {"Vzz_1e21_V_per_m2": 10.5, "asymmetry": 0.02, "isotope": "93Nb", "quadrupole_coupling_size_MHz": 81.1, "highest_NQR_line_MHz": 13.5}, "Nb3": {"Vzz_1e21_V_per_m2": 2.24, "asymmetry": 0.46, "isotope": "93Nb", "quadrupole_coupling_size_MHz": 17.4, "highest_NQR_line_MHz": 2.84}, "Nb4": {"Vzz_1e21_V_per_m2": -1.99, "asymmetry": 0.82, "isotope": "93Nb", "quadrupole_coupling_size_MHz": 15.4, "highest_NQR_line_MHz": 2.42}, "Nb5": {"Vzz_1e21_V_per_m2": -0.92, "asymmetry": 0.51, "isotope": "93Nb", "quadrupole_coupling_size_MHz": 7.15, "highest_NQR_line_MHz": 1.17}, "Nb6": {"Vzz_1e21_V_per_m2": 7.68, "asymmetry": 0.26, "isotope": "93Nb", "quadrupole_coupling_size_MHz": 59.4, "highest_NQR_line_MHz": 9.85}, "Nb7": {"Vzz_1e21_V_per_m2": 10.6, "asymmetry": 0.19, "isotope": "93Nb", "quadrupole_coupling_size_MHz": 81.7, "highest_NQR_line_MHz": 13.6}, "Au1": {"Vzz_1e21_V_per_m2": -8.38, "asymmetry": 0.11, "Vzz_axis": "along b", "isotope": "197Au", "quadrupole_coupling_size_MHz": 111, "highest_NQR_line_MHz": 55.6}, "Au2": {"Vzz_1e21_V_per_m2": 17.2, "asymmetry": 0.28, "Vzz_axis": "at 40° to its shortest bond (to Nb)", "isotope": "197Au", "quadrupole_coupling_size_MHz": 228, "highest_NQR_line_MHz": 115}}}, "structure": {"cell": {"a": 6.708, "b": 9.273, "c": 9.191}, "sites": [["Nb", "2a", 0, 0, 0], ["Nb", "2a", 0, 0, 0.4986], ["Nb", "2b", 0.5, 0, 0.015], ["Nb", "4c", 0.2486, 0, 0.2523], ["Nb", "4d", 0, 0.2393, 0.2499], ["Nb", "4e", 0.5, 0.2482, 0.7493], ["Nb", "8f", 0.2466, 0.2474, 0.0047], ["Au", "2b", 0.5, 0, 0.4964], ["Au", "4c", 0.2442, 0, 0.7563]], "relaxed_in": "r²SCAN", "starting_structure": "a calculated one from the Alexandria database"}, "ground_state": {"method": "r²SCAN", "program": "dft", "energy_above_hull_meV_per_atom": 37, "magnetic_order": "none"}, "notes_on_the_results": {"notes": ["By Löwdin's projections in the DFT code, Au1's d orbitals hold 9.48 electrons, and dxy + dx²−y² − (dxz + dyz)/2 − dz² is +0.02, with z along the axis of Vzz; Au2's d orbitals hold 9.48 electrons, and dxy + dx²−y² − (dxz + dyz)/2 − dz² is −0.05, with z along the axis of Vzz. These counts move charge from anions to cations, so they compare only between sites with like neighbours, and to about 0.03 electron. A positive imbalance makes Vzz more positive, but uneven p orbitals, which aren't counted, often outweigh it.", "The gradient at Au1 and Au2 is less sure than the known error says. Those of linear gold(I) were 11 to 38% too small, and those of square-planar gold(III) up to 1.9 mm/s off, most of all where the measured one is near zero.", "At Nb1, Nb2, Nb3, Nb4, Nb5, Nb6 and Nb7, a coarser mesh of k-points may change the gradient by up to a quarter, or by 0.04 × 10²¹ V/m² where it is small.", "Where the asymmetry is near 1, Vzz's sign and axis say little.", "The remaining notes are on the crystal's structure and ground state.", "The crystal lies 37 meV per atom above another structure of this formula, one built by analogy with a form of Nb₁₂IrAu₃, in space group Pmmm."]}, "run_times": {"this_property": ["r²SCAN single point with electric field gradients (16 atoms, 640 k-points): 2.2 min on 4 vCPUs (Intel Xeon).", "r²SCAN single point with electric field gradients on a coarser k-mesh as a check (16 atoms, 320 k-points): 2.4 min on 4 vCPUs (Intel Xeon).", "r²SCAN single point (16 atoms, 320 k-points): 26 s on 16 vCPUs (AMD EPYC).", "Together these used 26 vCPU-minutes."]}}